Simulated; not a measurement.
{"formula": "Al5O6(BO3)", "space_group": "Cmc2_1", "property": "electric field gradients and quadrupole couplings", "method": {"name": "r²SCAN", "program": "dft", "known_error": "In our tests on 74 crystals, 83 quadrupole couplings of various elements lay typically 10% from the measured ones, and within 25% four times in five, though small ones can be far off."}, "notes": ["The gradients are for atoms at rest. Vzz is the tensor's principal value of largest size. A coupling is the size of eQVzz/h, for the isotope's tabulated quadrupole moment Q (Stone, IAEA, INDC(NDS)-0833, 2021). A site's number counts its element's sites in the structure's order.", "The remaining notes are on the crystal's structure and ground state.", "The gap in r²SCAN is typically 20 to 30% too narrow, by our tests."], "caution": "Some of these results are doubtful; see the notes after them.", "values": {"sites": {"Al1": {"Vzz_1e21_V_per_m2": 1.89, "asymmetry": 0.78, "Vzz_axis": "along c", "isotope": "27Al", "quadrupole_coupling_size_MHz": 6.71, "highest_NQR_line_MHz": 1.84}, "Al2": {"Vzz_1e21_V_per_m2": 2.26, "asymmetry": 0.37, "Vzz_axis": "at 88° to its shortest bond (to O)", "isotope": "27Al", "quadrupole_coupling_size_MHz": 8.02, "highest_NQR_line_MHz": 2.35}, "Al3": {"Vzz_1e21_V_per_m2": 1.76, "asymmetry": 0.08, "Vzz_axis": "along c", "isotope": "27Al", "quadrupole_coupling_size_MHz": 6.25, "highest_NQR_line_MHz": 1.87}, "Al4": {"Vzz_1e21_V_per_m2": -1.37, "asymmetry": 0.37, "Vzz_axis": "towards a neighbouring O", "isotope": "27Al", "quadrupole_coupling_size_MHz": 4.87, "highest_NQR_line_MHz": 1.42}, "B": {"Vzz_1e21_V_per_m2": 2.54, "asymmetry": 0.1, "isotope": "11B", "quadrupole_coupling_size_MHz": 2.5, "highest_NQR_line_MHz": 1.25}, "O1": {"Vzz_1e21_V_per_m2": -3.83, "asymmetry": 0.3, "isotope": "17O", "quadrupole_coupling_size_MHz": 2.37, "highest_NQR_line_MHz": 0.698}, "O2": {"Vzz_1e21_V_per_m2": -3.26, "asymmetry": 0.63, "isotope": "17O", "quadrupole_coupling_size_MHz": 2.02, "highest_NQR_line_MHz": 0.567}, "O3": {"Vzz_1e21_V_per_m2": 1.93, "asymmetry": 0.91, "isotope": "17O", "quadrupole_coupling_size_MHz": 1.19, "highest_NQR_line_MHz": 0.32}, "O4": {"Vzz_1e21_V_per_m2": -2.94, "asymmetry": 0.53, "isotope": "17O", "quadrupole_coupling_size_MHz": 1.82, "highest_NQR_line_MHz": 0.52}, "O5": {"Vzz_1e21_V_per_m2": 6.6, "asymmetry": 0.16, "isotope": "17O", "quadrupole_coupling_size_MHz": 4.09, "highest_NQR_line_MHz": 1.22}, "O6": {"Vzz_1e21_V_per_m2": 7.19, "asymmetry": 0.61, "isotope": "17O", "quadrupole_coupling_size_MHz": 4.45, "highest_NQR_line_MHz": 1.26}, "O7": {"Vzz_1e21_V_per_m2": -3.83, "asymmetry": 0.07, "isotope": "17O", "quadrupole_coupling_size_MHz": 2.37, "highest_NQR_line_MHz": 0.711}}}, "structure": {"cell": {"a": 5.678, "b": 14.996, "c": 7.698}, "sites": [["Al", "4a", 0, 0.0563, 0.0001], ["Al", "4a", 0, 0.2031, 0.3508], ["Al", "4a", 0, 0.2444, 0], ["Al", "8b", 0.248, 0.116, 0.6844], ["B", "4a", 0, 0.4846, 0.4623], ["O", "4a", 0, 0.0456, 0.6115], ["O", "4a", 0, 0.1478, 0.1472], ["O", "4a", 0, 0.1696, 0.8161], ["O", "4a", 0, 0.3088, 0.2489], ["O", "4a", 0, 0.4536, 0.0911], ["O", "8b", 0.2104, 0.4522, 0.398], ["O", "8b", 0.2428, 0.1903, 0.4842]], "relaxed_in": "r²SCAN", "starting_structure": "a calculated one from the Materials Project"}, "ground_state": {"method": "r²SCAN", "program": "dft", "energy_above_hull_meV_per_atom": 0, "magnetic_order": "none"}, "notes_on_the_results": {"notes": ["By Löwdin's projections, Al1's p orbital along the axis of Vzz holds 0.36 electrons, and the two across it 0.38 each on average; Al2's p orbital along the axis of Vzz holds 0.36 electrons, and the two across it 0.38 each on average; Al3's p orbital along the axis of Vzz holds 0.38 electrons, and the two across it 0.39 each on average. These counts move charge from anions to cations, so they compare only between sites with like neighbours, and to about 0.03 electron. So small an imbalance says little about the gradient.", "Where the asymmetry is near 1, Vzz's sign and axis say little."]}, "run_times": {"this_property": ["r²SCAN single point with electric field gradients (30 atoms, 120 k-points): 12 s on 16 vCPUs (AMD EPYC).", "r²SCAN single point (30 atoms, 120 k-points): 9 s on 16 vCPUs (AMD EPYC).", "Together these used 5.6 vCPU-minutes."]}}